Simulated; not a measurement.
{"formula": "YCu2Sn2", "space_group": "P4/nmm", "property": "Bader charges", "method": {"name": "r²SCAN, with Bader's analysis of the density", "program": "our DFT code", "known_error": "In our tests on over 100 crystals, our DFT code's and VASP's mean charges of an element differed by 0.01 e in the median, and by about 0.3 e at most, in perchlorates, where our DFT code's match a calculation with all the electrons."}, "notes": ["Sites are numbered by element in the order of the structure's list, and are given only where an element's atoms differ by 0.05 e or more.", "A Bader charge is not an oxidation state: in a salt it's usually smaller, and in an alloy it also counts how the atoms share the space.", "Our own script averages the atoms' charges, and gives any maximum of the density on a bond between two like atoms of a non-metal or metalloid to those atoms.", "Electrons between the atoms, as in an electride, count as an atom's unless the density has a maximum there.", "The values leave out spin–orbit coupling.", "The remaining notes are on the crystal's structure and ground state.", "r²SCAN puts grey tin, the reference for Sn, about 0.1 eV per atom too far below white tin, the metal (against the real difference in Mehl et al., arXiv:2010.07168). So a metal's formation energy can be about 0.1 eV too high for each Sn atom, as our fit to measured intermetallics also finds, with a wide scatter. That changes its energy above the hull only where elemental Sn is a competing phase."], "caution": "The crystal's structure or ground state is in some doubt; see the notes after the results.", "structure": {"origin_choice": 2, "cell": {"a": 4.342, "c": 10.741}, "sites": [["Y", "2c", 0.25, 0.25, 0.235], ["Cu", "2a", 0.75, 0.25, 0], ["Cu", "2c", 0.25, 0.25, 0.6394], ["Sn", "2b", 0.75, 0.25, 0.5], ["Sn", "2c", 0.25, 0.25, 0.8703]], "relaxed_in": "r²SCAN", "starting_structure": "a calculated one from the Materials Project"}, "values": {"mean_charges_e": {"Y": 1.7, "Cu": -0.47, "Sn": -0.38}, "charges_of_unlike_sites_e": {"Cu1": -0.38, "Cu2": -0.56, "Sn1": -0.2, "Sn2": -0.56}, "mean_basin_volumes_Å3": {"Y": 17.6, "Cu": 16.9, "Sn": 24.9}}, "ground_state": {"method": "r²SCAN", "program": "our DFT code", "energy_above_hull_meV_per_atom": 48, "magnetic_order": "none"}, "notes_on_the_results": {"notes": ["The remaining notes are on the crystal's structure and ground state.", "Learned potentials relaxed some other structures of this formula and put them higher, and DFT didn't calculate them, so one may still be lower."]}, "run_times": {"this_property": ["Our DFT code, r²SCAN single point with Bader charges (10 atoms, 432 k-points): 32 s on 4 vCPUs (AMD EPYC)."]}}